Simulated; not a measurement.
{"formula": "AcPd4Cd", "space_group": "F-43m", "property": "electric field gradients and quadrupole couplings", "method": {"name": "r²SCAN", "program": "our DFT code", "known_error": "In our tests on 74 crystals, 83 quadrupole couplings of various elements lay typically 10% from the measured ones, and within 25% four times in five, though small ones can be far off."}, "notes": ["The gradients are for atoms at rest. Vzz is the tensor's principal value of largest size. A coupling is the size of eQVzz/h, for the isotope's tabulated quadrupole moment Q (Stone, IAEA, INDC(NDS)-0833, 2021).", "The gradient at Pd is what is left of large parts that cancel. In our repeats of gradients over 0.3 × 10²¹ V/m² that passed our other checks, our DFT code's and VASP's sizes differed by over a quarter at 3 of 36 sites of Pd and 12 of 55 of Pt.", "The values leave out spin–orbit coupling."], "values": {"sites": {"Ac": {"Vzz_1e21_V_per_m2": 0.0}, "Pd": {"Vzz_1e21_V_per_m2": -8.85, "asymmetry": 0.0, "Vzz_axis": "along ⟨111⟩", "isotope": "105Pd", "quadrupole_coupling_size_MHz": 141, "highest_NQR_line_MHz": 42.4}, "Cd": {"Vzz_1e21_V_per_m2": 0.0}}}, "structure": {"cell": {"a": 7.757}, "sites": [["Ac", "4a", 0, 0, 0], ["Pd", "16e", 0.6241, 0.6241, 0.6241], ["Cd", "4c", 0.25, 0.25, 0.25]], "relaxed_in": "r²SCAN", "starting_structure": "a calculated one from the Open Quantum Materials Database"}, "ground_state": {"method": "r²SCAN", "program": "our DFT code", "energy_above_hull_meV_per_atom": 9, "magnetic_order": "none"}, "notes_on_the_results": {"notes": ["Among the atoms of Pd, Vzz lies along 4 different directions.", "By Löwdin's projections, Pd's d orbitals hold 9.35 electrons, and dxy + dx²−y² − (dxz + dyz)/2 − dz² is +0.08, with z along the axis of Vzz. These counts move charge from anions to cations, so they compare only between sites with like neighbours, and to about 0.03 electron. A positive imbalance makes Vzz more positive, but uneven p orbitals, which aren't counted, often outweigh it."]}, "run_times": {"this_property": ["Our DFT code, r²SCAN single point with electric field gradients, 2 runs (6 atoms): 26 s (12×12×12 k-mesh) and 39 s (15×15×15 k-mesh) on 4 vCPUs (Intel Xeon).", "Our DFT code, r²SCAN single point (6 atoms, 9×9×9 k-mesh): 20 s on 4 vCPUs (Intel Xeon).", "Together these used 5.7 vCPU-minutes."]}}